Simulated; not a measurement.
{"formula": "Gd2Co17", "space_group": "R-3m", "property": "plasma frequency and Fermi velocity", "method": {"name": "r²SCAN", "program": "The DFT code and BoltzTraP2 26.3.1", "known_error": "In our tests on 28 metals, its plasma frequencies missed the measured ones by 13% in the median and were mostly too high, most of all in the magnets Fe and FeSn, at 1.7 and 2.6 times the measured."}, "notes": ["BoltzTraP2 interpolated the bands from 2128 irreducible k-points. The sums over the Fermi surface are at 300 K, without spin–orbit coupling. The plasma frequency is Drude's, unscreened. All electrons are taken to have one mean free path λ, which isn't calculated. Correlations that make electrons heavier are left out.", "These are the figures of the magnetic order that is given, and can change much with that order.", "The remaining notes are on the crystal's structure and ground state.", "r²SCAN can give a metal moments that are too large, or that the real one lacks, and can choose the wrong order."], "values": {"plasma_frequency_eV": 3.51, "rms_fermi_velocity_1e5_m_per_s": 2.63, "resistivity_times_mean_free_path_1e-16_ohm_m2": 16.5, "lowest_plasma_frequency_eV": 3.47, "highest_plasma_frequency_eV": 3.58, "resistivity_times_mean_free_path_along_best_axis_1e-16_ohm_m2": 15.6, "resistivity_times_mean_free_path_along_worst_axis_1e-16_ohm_m2": 17.0, "spin_polarisation_of_current_percent": 78}, "structure": {"cell": {"a": 8.29, "c": 12.095}, "sites": [["Gd", "6c", 0, 0, 0.3441], ["Co", "6c", 0, 0, 0.0944], ["Co", "9d", 0.5, 0, 0.5], ["Co", "18f", 0.2895, 0, 0], ["Co", "18h", 0.165, 0.835, 0.1773]], "relaxed_in": "r²SCAN", "starting_structure": "a measured one from the Crystallography Open Database"}, "ground_state": {"method": "r²SCAN", "program": "dft", "energy_above_hull_meV_per_atom": 0, "magnetic_order": "ferrimagnetic"}, "notes_on_the_results": {"notes": ["The plasma frequency is 3.47 eV in the ab plane and 3.58 along c, with a root mean square of 3.51.", "The resistivity times λ is 17.0 × 10⁻¹⁶ Ω m² in the ab plane and 15.6 along c, with a harmonic mean of 16.5.", "The mean plasma frequency is 3.31 eV for the majority spin and 1.15 eV for the minority spin, which add in squares. In these sums the two spins have 0.13 and 0.72 states per eV and atom, with root-mean-square velocities of 6.30 and 0.94 × 10⁵ m/s. With one relaxation time, the current's spin polarisation is 78%, in favour of the majority spin."]}, "run_times": {"this_property": ["r²SCAN single point with band energies, 25 runs (19 atoms, 400 k-points, spin-polarised): from 41 s (bands at 50 k-points) to 89 s (bands at 213 k-points) on 16 vCPUs (AMD EPYC), summing to 29 min.", "BoltzTraP2, band interpolation and Boltzmann transport, 5 runs (19 atoms, 24 bands): from 14 s (50 irreducible k-points) to 77 s (2,128 irreducible k-points) on 4 vCPUs (AMD EPYC), summing to 2.8 min.", "Together these used 7.9 vCPU-hours."]}}